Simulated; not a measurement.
{"formula": "C16H16CuN2O10", "space_group": "P-1", "property": "orbital make-up of the electronic states", "method": {"name": "r²SCAN+rVV10, with Löwdin's projections of the states", "program": "our DFT code", "known_error": "In our tests on 61 crystals, our DFT code and VASP agreed within 0.05 eV on a centre and 1 point on a share nine times in ten, but another choice of orbitals often changes a share by 10 to 60% of itself, and typically moves a centre by 0.1 eV, or by 0.3 for an early metal's d and 0.7 for a metal's p."}, "notes": ["Our DFT code projects the states on free atoms' orbitals, made orthogonal by Löwdin's method, and our own script averages over energy, so counts and shares are approximate.", "A shell's centre is the mean energy of the middle 80% of its filled states, over all its element's atoms, and its marks are the means around their 10% and 90% points. Its count includes its share of the bonds, so a formally empty shell has one too.", "What a shell has below the lowest energy that is counted, as in the 2s bands of N, O and F, is left out, so its count can be short.", "Energies are from the valence-band top, and states are counted down to −12 eV. A shell may have gaps between its marks, so its centre is a mean and needn't be a level. Weight in a distant band can pull a mark far out, and the centre too.", "The shares of the highest filled and the lowest empty state are means over any states that are degenerate with them. Those within 0.3 eV can differ, since a flatter band nearby can outweigh that state.", "The rest of the states lies in shells that aren't named, such as most elements' outer s, or in no orbital, as between the atoms. Most metals' empty p shells aren't projected on, so their neighbours' counts and shares take in part of that weight.", "The remaining notes are on the crystal's structure and ground state.", "Without a U, the gap in r²SCAN+rVV10 of a compound with moments on an open d shell can be several times too narrow.", "r²SCAN+rVV10 can choose the wrong magnetic order, or give one to a crystal that really has none."], "caution": "The crystal's structure or ground state is in some doubt; see the notes after the results.", "values": {"filled_shells": {"N 2p": {"electrons_per_atom": 1.8, "centre_eV": -8.61, "lower_mark_eV": -9.4, "upper_mark_eV": -6.9}, "H 1s": {"electrons_per_atom": 0.6, "centre_eV": -5.74, "lower_mark_eV": -9.2, "upper_mark_eV": -2.4}, "Cu 3d": {"electrons_per_atom": 9.2, "centre_eV": -2.16, "lower_mark_eV": -4.8, "upper_mark_eV": -0.4}, "C 2p": {"electrons_per_atom": 2.6, "centre_eV": -5.59, "lower_mark_eV": -9.3, "upper_mark_eV": -1.9}, "O 2p": {"electrons_per_atom": 4.5, "centre_eV": -4.48, "lower_mark_eV": -8.7, "upper_mark_eV": -1.6}}, "shares_within_0.3_eV_of_the_valence_band_top_percent": {"Cu 3d": 60, "O 2p": 31, "H 1s": 3, "C 2p": 2, "the rest": 4}, "shares_within_0.3_eV_of_the_conduction_band_bottom_percent": {"O 2p": 36, "C 2p": 26, "Cu 3d": 19, "N 2p": 14, "H 1s": 1, "the rest": 3}, "shares_of_the_highest_filled_state_percent": {"Cu 3d": 59, "O 2p": 33, "H 1s": 3, "C 2p": 2, "the rest": 3}, "shares_of_the_lowest_empty_state_percent": {"O 2p": 41, "C 2p": 35, "N 2p": 22, "the rest": 2}, "other_spins_edge_below_the_valence_band_top_eV": 0.35, "other_spins_edge_above_the_conduction_band_bottom_eV": 0.0, "top_and_bottom_have_opposite_spins": false}, "structure": {"cell": {"a": 5.086, "b": 7.134, "c": 11.856, "alpha": 94.19, "beta": 92.04, "gamma": 100.44}, "sites": [["N", "2i", 0.0349, 0.723, 0.5391], ["H", "2i", 0.0084, 0.5398, 0.9063], ["H", "2i", 0.2491, 0.6988, 0.8375], ["H", "2i", 0.3507, 0.5217, 0.919], ["H", "2i", 0.3262, 0.9683, 0.416], ["H", "2i", 0.427, 0.7953, 0.033], ["H", "2i", 0.4217, 0.4227, 0.5807], ["H", "2i", 0.431, 0.157, 0.273], ["H", "2i", 0.4557, 0.6523, 0.2266], ["Cu", "1a", 0, 0, 0], ["C", "2i", 0.0375, 0.2329, 0.5725], ["C", "2i", 0.0722, 0.9425, 0.2648], ["C", "2i", 0.1379, 0.8981, 0.3737], ["C", "2i", 0.1774, 0.1496, 0.7924], ["C", "2i", 0.212, 0.6213, 0.9134], ["C", "2i", 0.2595, 0.0863, 0.217], ["C", "2i", 0.2864, 0.3214, 0.6248], ["C", "2i", 0.3541, 0.2801, 0.7317], ["O", "2i", 0.134, 0.3786, 0.4087], ["O", "2i", 0.2373, 0.7485, 0.0134], ["O", "2i", 0.246, 0.1168, 0.8932], ["O", "2i", 0.263, 0.7896, 0.5795], ["O", "2i", 0.2464, 0.1388, 0.1197]], "relaxed_in": "r²SCAN+rVV10", "starting_structure": "a measured one from the Crystallography Open Database"}, "ground_state": {"method": "r²SCAN+rVV10", "program": "our DFT code", "energy_above_hull_meV_per_atom": 378, "magnetic_order": "ferromagnetic", "kind_of_order_is_decided_in_this_method": false}, "notes_on_the_results": {"notes": ["The remaining notes are on the crystal's structure and ground state.", "Its volume ends 8% smaller than in the measured structure from which it began. The calculation leaves out thermal and zero-point expansion.", "The magnetic order is undecided, since the lowest states are too close to rank with confidence."]}, "run_times": {"this_property": ["Our DFT code, r²SCAN+rVV10 single point with density of states (45 atoms, 60 k-points, 440-point k-mesh for the density of states, spin-polarised): 3.2 min on 16 vCPUs (AMD EPYC)."]}}